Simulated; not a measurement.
{"property": "capture of carriers at a defect's level", "host": "monoclinic ZrO₂", "formula": "ZrO2", "space_group": "P2_1/c", "defect": "As on a site of Zr", "symbol": "As_Zr", "level": "(+1/0)", "series": ["Capture at the levels of As_Zr in monoclinic ZrO₂", "Capture at the (+1/0) level of As_Zr in monoclinic ZrO₂, alone and with a neighbouring defect", "Capture at the (+1/0) level of defects on a site of Zr in monoclinic ZrO₂", "Capture at the (+1/0) level of As on a cation's site, in several hosts"], "method": "Every value is calculated by DFT, and not measured, in our plane-wave PAW DFT code. Each is under its method's name: the screened hybrid HSE06; DD-r²SCAN, which is r²SCAN with a share of 1/ε∞ = 0.206 of unscreened exact exchange; the middle-range hybrid HISS; or plain r²SCAN, whose gap is too narrow. The cell has 144 sites, on r²SCAN's lattice, with one mean-value k-point and smooth cutoffs centred on 510 eV (HSE06 and HISS) and 540 eV (DD-r²SCAN and r²SCAN). Each charge's start came from a search of many sites, shapes and spins in r²SCAN and HSE06. HSE06 relaxed those starts. To find two states that a downhill path joins, one charge's structure is then given the other charge and relaxed. Each method relaxed both states at those spins, and followed each along the line through the minima, with closed shells kept unpolarised. Lower electronic states were searched for at both minima's structures, and not at the other points. The points take a looser SCF tolerance than the default, which moved a test's energy by under 0.2 meV. Where the carrier leaves its orbital on the defect, the difference of the two curves is extended as a straight line. Levels have Kumagai and Oba's correction (Phys. Rev. B 89, 195205), and count from that method's own band edges. The ions beyond the cell are added, as a second vibration that a point charge displaces, to the relaxation energies, Huang–Rhys factors, light, barriers and cross-sections. Cross-sections follow Alkauskas, Yan and Van de Walle (Phys. Rev. B 90, 075202), on each method's anharmonic curves. All take HSE06's electron–phonon coupling with the bands within 26 meV of the edge, uncorrected for the cell's charge, and a point charge's Sommerfeld factor at HSE06's harmonic mean mass. That analysis is by our own code. There is no spin–orbit coupling, dispersion term, vibrational entropy or narrowing of the gap by vibrations.", "lab_check": {"result": "This kind missed most of the marks that were set before it was compared with measurements. Only its levels passed. The figures are HSE06's, mostly for Si, Ge and GaN, and no gate oxide or silicon nitride was checked.", "levels": "Passed in HSE06 and DD-r²SCAN, and missed in the other two. 55 of 57 were found, and missed by 0.13 eV on average (10% of the gap), and by up to 0.67. DD-r²SCAN's missed by 0.13, HISS's by 0.18 and r²SCAN's by 0.28. Differences within a host missed by 0.14 eV, which is 90% of their mean size, though those over 0.2 eV had the right sign in 93% of pairs. The only three in oxides (Ga₂O₃ and ZnO) were all about 0.4 eV too shallow (34 to 71% of their depth). HSE06's gaps of GaN and AlN are 8% too narrow, and the other hybrids' 5 to 16% too wide. Oxides' gaps may be further off.", "relaxation_energies": "Missed. 20 were too large by 0.17 eV on average (53% of the measured mean), as an offset and not a factor, and the other hybrids' were larger still. In GaN about 0.07 eV of that comes from how the measured ones are defined. Changes within a host were good to 28%, and those over 0.1 eV had the right sign in 96% of pairs. Ten phonon energies were 37% too low, largely as they leave out the ions beyond the cell.", "light": "Missed. All 16 energies were too low, by 0.45 eV on average (17%; DD-r²SCAN's missed by 12% and HISS's by 11%) and by up to 1.3 in ZnO, though changes over 0.2 eV within a host all had the right sign. Ten widths in GaN were within 11% on average, but their order was unreliable.", "cross_sections": "Missed badly. 30 of 44 got a value. The 16 that release under three times their relaxation energy were off by a median factor of 10, and by up to 10⁵. The other 14 were off by a median factor of about 6,000, and by up to 10¹⁰ or more, nearly all too low, as were all 7 at attractive centres.", "barriers": "Missed. The cross-sections' own had a value for only 11, which missed by 0.02 eV on average, or as much as their size. Of the 16 classical barriers on the curves, 8 were under 0.1 eV, and the rest were 0.12 to 2.3 eV. So a high barrier or a small cross-section here doesn't show that the real capture is slow."}, "known_error": "A random sample, of 69 levels of 25 defects, was repeated in HSE06 in a cell about twice as large, at one k-point. In gaps over 2 eV the levels moved by 0.3% of the gap on average, the relaxation energies by 1.5% of their mean and the barriers by 5% of theirs. In narrower gaps those were 1.3%, 7% and 27%, the last mostly in a few cases. Cross-sections typically moved under twofold, but at worst by over 10⁵ (in Ge). By the later, fuller set of those repeats, about one in nine distances between the minima, and one in seven Huang–Rhys factors, moved by 10% or more. Searching 26 crossings in all coordinates changed their barriers by about 20% of their mean, and lowered 5 by over 0.1 eV. In a small cell, VASP's HSE06 repeated 172 sums of the two relaxation energies to 0.3% of their mean in the wider gaps, and to 0.5% in the narrower. In one more it ended in another electronic state, and was 55% higher. A barrier that rests on an extended curve is rough. Searching 47 defects again, with three times the random moves, found a state that was over 0.1 eV lower at 5 of their 154 stable charges (3%), all in oxides.", "definitions": "Q is the mass-weighted distance along the straight line from the higher charge's minimum (x = 0) to the lower's (x = 1). A charge's relaxation energy is its energy at the other's structure above its own minimum. Its phonon energy is from the cell's curvature along Q about that minimum, and its Huang–Rhys factor counts the phonons in its relaxation. A barrier on the curves is the least classical energy at which the two states meet, with the carrier at its band's edge. Tunnelling or a crossing off the line can make a real activation energy far lower, and a repulsive centre's field adds to it. Marcus's is (released − λ)²/4λ, for the mean relaxation energy λ, where the two are within twofold. A capture is inverted if it releases more than the final charge's relaxation energy. Light's energies are vertical ones, between the level and that band's edge. They're given where they lie in the gap and both charges keep the carrier on the defect, and don't show that it glows. A width is at half height, for a Gaussian. It takes one vibration along the line for all those in the cell, and so is narrower than they would give wherever soft and stiff ones both take part. A cross-section is for direct capture by many phonons alone, into one final structure, and is the coefficient over √(3kT/m), with the density-of-states mass. It leaves out capture through excited or hydrogen-like states, other vibrations, Auger capture and light, so a real one can be far larger. The carrier is taken to be in its band, though many oxides trap holes by themselves. A host's atom between the sites, with an empty site beside it, has sometimes just swung aside by about 1 Å, with its bonds whole. A small v is a vacancy.", "notes_with_values_in_HSE06_unless_they_name_another_method": ["In this host HSE06 traps a hole with no defect, about 0.18 eV from its band's edge. So a defect binds one only by as much as its level is deeper than that.", "Some of these results are doubtful; see the notes after them."], "band_gap_eV": {"HSE06": 5.29, "DD-r²SCAN": 6.01, "HISS": 6.14, "r²SCAN": 4.15}, "level_above_valence_band_eV": {"HSE06": 2.85, "DD-r²SCAN": 3.19, "HISS": 3.46, "r²SCAN": 2.02}, "distance_between_the_minima_u½Å": {"HSE06": 4.91, "DD-r²SCAN": 5.16, "HISS": 5.06, "r²SCAN": 4.49}, "longest_move_of_an_atom_Å": {"HSE06": 0.6, "DD-r²SCAN": 0.62, "HISS": 0.7, "r²SCAN": 0.5}, "part_of_each_relaxation_energy_from_ions_beyond_the_cell_eV": 0.27, "states": [{"charge": 1, "net_spin_μB": 0, "structure_in_HSE06": "One As lies on a 7-fold site of Zr, with 6 O at 1.80 to 2.14 Å.", "relaxation_energy_eV": {"HSE06": 2.05, "DD-r²SCAN": 2.15, "HISS": 2.35, "r²SCAN": 1.77}, "phonon_energy_meV": {"HSE06": 43, "DD-r²SCAN": 43, "HISS": 51, "r²SCAN": 39}, "Huang_Rhys_factor": {"HSE06": 45.0, "DD-r²SCAN": 47.0, "HISS": 44.0, "r²SCAN": 42.0}}, {"charge": 0, "net_spin_μB": 1, "structure_in_HSE06": "One As lies 0.43 Å from a 7-fold site of Zr, with 4 O at 1.77 to 2.16 Å.", "relaxation_energy_eV": {"HSE06": 2.04, "DD-r²SCAN": 2.22, "HISS": 2.4, "r²SCAN": 1.87}, "phonon_energy_meV": {"HSE06": 28, "DD-r²SCAN": 28, "HISS": 32, "r²SCAN": 27}, "Huang_Rhys_factor": {"HSE06": 66.0, "DD-r²SCAN": 72.0, "HISS": 70.0, "r²SCAN": 62.0}}], "electron_capture": {"reaction": "As_Zr(+1) + e⁻ → As_Zr(0)", "centre": "attractive", "energy_released_eV": {"HSE06": 2.44, "DD-r²SCAN": 2.82, "HISS": 2.68, "r²SCAN": 2.14}, "barrier_rests_on_an_extended_curve_in": "HSE06, DD-r²SCAN, HISS and r²SCAN", "barrier_on_the_curves_eV": {"HSE06": 0.05, "DD-r²SCAN": 0.06, "HISS": 0.01, "r²SCAN": 0.01}, "Marcus's_barrier_eV": {"HSE06": 0.02, "DD-r²SCAN": 0.05, "HISS": 0.01, "r²SCAN": 0.01}, "emitted_light_eV": {"HSE06": 0.39, "DD-r²SCAN": 0.6, "HISS": 0.27, "r²SCAN": 0.27}, "absorbed_light_that_frees_the_carrier_eV": {"HSE06": 4.48, "DD-r²SCAN": 4.97, "HISS": 5.03, "r²SCAN": 3.9}, "doubts_on_the_cross_section": "An attractive centre often captures much faster through its hydrogen-like states. A value over 1.4e-14 cm² passes what s-wave scattering allows at 300 K, so it only shows that the capture is very fast.", "direct_multiphonon_cross_section_at_300_K_cm²": {"HSE06": 7e-15, "DD-r²SCAN": 5.2e-15, "HISS": 1.9e-14, "r²SCAN": 1.5e-14}, "its_range_among_the_hybrids_in_decades": 0.6, "in_HSE06": {"coupling_eV_per_u½Å": 0.0053, "coupling_taken_at": "As_Zr(0)", "Sommerfeld_factor_at_300_K": 9.7, "coefficient_at_300_K_cm³_per_s": 4.7e-08, "cross_section_cm²": {"150 K": 1.2e-14, "450 K": 5.5e-15}, "its_activation_energy_near_300_K_eV": -0.02}}, "hole_capture": {"reaction": "As_Zr(0) + h⁺ → As_Zr(+1)", "centre": "neutral", "energy_released_eV": {"HSE06": 2.85, "DD-r²SCAN": 3.19, "HISS": 3.46, "r²SCAN": 2.02}, "barrier_on_the_curves_eV": {"r²SCAN": 0.02}, "Marcus's_barrier_eV": {"HSE06": 0.08, "DD-r²SCAN": 0.11, "HISS": 0.12, "r²SCAN": 0.01}, "emitted_light_eV": {"HSE06": 0.81, "DD-r²SCAN": 1.04, "HISS": 1.11, "r²SCAN": 0.25}, "its_width_at_0_K_eV": {"HSE06": 0.48, "DD-r²SCAN": 0.47, "HISS": 0.47}, "absorbed_light_that_frees_the_carrier_eV": {"HSE06": 4.9, "DD-r²SCAN": 5.41, "HISS": 5.86, "r²SCAN": 3.88}, "doubts_on_the_cross_section": "With the coupling at As_Zr(0) instead, HSE06 gives 4.8e-19 cm².", "direct_multiphonon_cross_section_at_300_K_cm²": {"HSE06": 2.2e-17, "DD-r²SCAN": 1e-18, "HISS": 2.8e-19, "r²SCAN": 1.9e-15}, "its_range_among_the_hybrids_in_decades": 1.9, "in_HSE06": {"coupling_eV_per_u½Å": 0.0062, "coupling_taken_at": "As_Zr(+1)", "Sommerfeld_factor_at_300_K": 1.0, "coefficient_at_300_K_cm³_per_s": 1.4e-10, "cross_section_cm²": {"150 K": 1.4e-17, "450 K": 3.8e-17}, "its_activation_energy_near_300_K_eV": 0.03}}, "agreement_between_methods": {"the_level_lies": {"in the gap's upper half": "HSE06, DD-r²SCAN and HISS", "in the gap's lower half": "r²SCAN"}, "the_lower_barrier_on_the_curves_is": {"the electron's": "HSE06, DD-r²SCAN and HISS", "neither, within 0.05 eV or both too high": "r²SCAN"}, "the_electron's_capture_is": {"inverted": "HSE06, DD-r²SCAN, HISS and r²SCAN"}, "the_hole's_capture_is": {"inverted": "HSE06, DD-r²SCAN, HISS and r²SCAN"}, "range_of_λ_among_the_hybrids_as_percent_of_its_mean": 15}, "atoms_in_HSE06": {"orbital_that_takes_the_carrier": "By Löwdin's projections at x = 0.5 and one k-point, which can make like atoms differ, it has 35% on As1 (mostly s), 12% on O3 (mostly p), 11% on O5 (mostly p), 7% on O2 (mostly p) and 6% on O1 (mostly p), and 2% on the half of the atoms that is furthest from the defect.", "bonds_and_near_distances_that_change_most_Å_from_+1_to_0": ["O3–As1 1.847 → 2.630", "O3–Zr4 2.782 → 2.166", "O6–As1 2.141 → 2.516", "O5–As1 1.887 → 2.156", "O3–Zr2 2.282 → 2.097", "Zr1–O5 2.416 → 2.239"], "columns": "atom | place at x = 0, in Å from the defect's middle | move to x = 1, in Å | moments at x = 0 and 1, in μB | Bader charges likewise", "nearest_atoms": ["As1 | 0.00 0.00 0.00 | 0.19 -0.19 0.04 | 0.00 0.35 | 2.87 2.29", "O1 | 0.85 -1.32 -0.89 | 0.14 -0.17 0.03 | 0.00 0.08 | -1.32 -1.30", "O2 | 1.46 1.04 0.14 | 0.13 -0.09 -0.03 | 0.00 0.12 | -1.30 -1.29", "O3 | -0.77 1.00 -1.35 | -0.08 0.48 -0.35 | 0.00 0.07 | -1.30 -1.32", "O4 | 0.61 -0.65 1.63 | 0.08 -0.09 0.03 | 0.00 0.03 | -1.30 -1.31", "O5 | -1.49 -1.02 0.55 | -0.09 -0.15 0.21 | 0.00 0.17 | -1.32 -1.29", "O6 | -1.14 1.46 1.06 | -0.13 0.11 0.01 | 0.00 0.04 | -1.33 -1.33", "Zr1 | -0.53 -2.25 2.40 | -0.06 -0.03 0.04 | 0.00 0.01 | 2.74 2.73", "Zr2 | -2.33 2.48 -0.59 | 0.00 0.03 -0.04 | 0.00 0.01 | 2.73 2.73", "Zr3 | -2.80 0.41 2.01 | 0.02 0.00 -0.03 | 0.00 0.01 | 2.73 2.73", "Zr4 | 0.37 3.03 -2.88 | -0.10 -0.07 0.05 | 0.00 0.00 | 2.71 2.73"]}, "curves_in_HSE06": {"columns": "x | Q in u½Å | the cell's energy in eV above its own minimum, of As_Zr(+1) | of As_Zr(0). Brackets mark a point that the curve leaves out, as one charge's electrons are changing their state there or before it, and a dash one that wasn't obtained.", "points": ["-0.51 | -2.49 | 2.668 | –", "-0.41 | -2.00 | 1.458 | –", "-0.29 | -1.44 | 0.641 | (2.943)", "-0.20 | -0.98 | 0.253 | (2.467)", "0.00 | 0.00 | 0.000 | 1.773", "0.17 | 0.82 | 0.110 | 1.279", "0.33 | 1.64 | 0.363 | 0.839", "0.50 | 2.46 | 0.683 | 0.482", "0.67 | 3.28 | 1.032 | 0.221", "0.83 | 4.09 | 1.396 | 0.058", "1.00 | 4.91 | 1.777 | 0.000", "1.26 | 6.21 | 2.477 | 0.179", "1.47 | 7.21 | 3.217 | 0.652", "1.65 | 8.12 | 4.176 | 1.451", "1.83 | 8.97 | 5.480 | 2.652"]}, "host_crystal": {"primitive_cell_Å": ["5.1534 0.0000 -0.0098", "0.0000 5.2249 0.0000", "-0.8617 0.0000 5.2606"], "supercell_matrix": [[-1, -2, -1], [1, -2, 1], [-2, 1, 1]], "nearest_image_Å": 12.5, "means_over_directions_in_r²SCAN": {"optical_permittivity": 4.86, "static_permittivity": 20.1, "mean_longitudinal_optical_phonon_meV": 87}, "masses_of_one_band_and_valley_in_HSE06": {"electron": {"density_of_states": 3.1, "harmonic_mean": 1.4}, "hole": {"density_of_states": 3.3, "harmonic_mean": 2.6}}}, "notes_on_the_results": {"notes_with_values_in_HSE06_unless_they_name_another_method": ["As_Zr(0) is never the lowest charge (a negative U), by at least 0.52 eV: +1 and -1 are equal at 2.33 eV from the valence band's edge.", "In HSE06, DD-r²SCAN and HISS an atom moves by over 0.6 Å, so one straight vibration describes the change only roughly.", "In DD-r²SCAN, HISS and r²SCAN the curves leave out one or more points at or between the minima, from where the energy or slope breaks from their trend, so barriers beyond that are less sure."]}, "run_times": ["HSE06 relaxation and search for lower electronic states in our DFT code, 3 runs (144 atoms): 23 to 36 s each on one H100.", "HSE06 in our DFT code: both charges' relaxations, the points of both curves, and the searches for lower electronic states (144 atoms): 231 s on one H100.", "HSE06 relaxation of the perfect supercell, and band edges in the primitive cell, in our DFT code (144 atoms): 16 s on one H200.", "HSE06 electron–phonon couplings with the band edges in our DFT code (144 atoms): 127 s on one H100.", "DD-r²SCAN in our DFT code: both charges' relaxations, the points of both curves, and the searches for lower electronic states (144 atoms): 224 s on one H100.", "DD-r²SCAN relaxation of the perfect supercell, and band edges in the primitive cell, in our DFT code (144 atoms): 24 s on one H200.", "HISS in our DFT code: both charges' relaxations, the points of both curves, and the searches for lower electronic states (144 atoms): 217 s on one H100.", "HISS relaxation of the perfect supercell, and band edges in the primitive cell, in our DFT code (144 atoms): 33 s on one H200.", "r²SCAN in our DFT code: both charges' relaxations, the points of both curves, and the searches for lower electronic states (144 atoms): 534 s on 32 vCPUs (AMD EPYC).", "r²SCAN relaxation of the perfect supercell, and band edges in the primitive cell, in our DFT code (144 atoms): 12 s on 32 vCPUs (AMD EPYC)."]}